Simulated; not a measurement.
{"formula": "CePt2Si2", "space_group": "P4/nmm", "property": "Bader charges", "method": {"name": "r²SCAN, with Bader's analysis of the density", "program": "our DFT code", "known_error": "In our tests on over 100 crystals, our DFT code's and VASP's mean charges of an element differed by 0.01 e in the median, and by about 0.3 e at most, in perchlorates, where our DFT code's match a calculation with all the electrons."}, "notes": ["Sites are numbered by element in the order of the structure's list, and are given only where an element's atoms differ by 0.05 e or more.", "A Bader charge is not an oxidation state: in a salt it's usually smaller, and in an alloy it also counts how the atoms share the space.", "Our own script averages the atoms' charges, and gives any maximum of the density on a bond between two like atoms of a non-metal or metalloid to those atoms.", "Electrons between the atoms, as in an electride, count as an atom's unless the density has a maximum there.", "The values leave out spin–orbit coupling.", "The remaining notes are on the crystal's structure and ground state.", "r²SCAN leaves the 4f electron of trivalent Ce at the Fermi level, which can make an insulator a metal. A partly filled 4f shell has several states in r²SCAN, and a calculation can end in one that is up to 0.1 eV per atom above the lowest.", "r²SCAN can give a metal moments that are too large, or that the real one lacks, and can choose the wrong order."], "structure": {"origin_choice": 2, "cell": {"a": 4.271, "c": 9.774}, "sites": [["Ce", "2c", 0.25, 0.25, 0.2561], ["Pt", "2a", 0.75, 0.25, 0], ["Pt", "2c", 0.25, 0.25, 0.6208], ["Si", "2b", 0.75, 0.25, 0.5], ["Si", "2c", 0.25, 0.25, 0.8695]], "relaxed_in": "r²SCAN", "starting_structure": "a calculated one from the Materials Project"}, "values": {"mean_charges_e": {"Ce": 1.63, "Pt": -1.64, "Si": 0.83}, "charges_of_unlike_sites_e": {"Pt1": -1.26, "Pt2": -2.02, "Si1": 0.89, "Si2": 0.77}, "mean_basin_volumes_Å3": {"Ce": 19.2, "Pt": 23.0, "Si": 12.0}}, "ground_state": {"method": "r²SCAN", "program": "our DFT code", "energy_above_hull_meV_per_atom": 0, "magnetic_order": "antiferromagnetic"}, "run_times": {"this_property": ["Our DFT code, r²SCAN single point with Bader charges (20 atoms, 256 k-points, spin-polarised): 2.1 min on 16 vCPUs (AMD EPYC)."]}}